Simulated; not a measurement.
{"formula": "Y3CuAg2", "space_group": "P4/mmm", "property": "orbital make-up of the electronic states", "method": {"name": "r²SCAN, with Löwdin's projections of the states", "program": "our DFT code", "known_error": "In our tests on 61 crystals, our DFT code and VASP agreed within 0.05 eV on a centre and 1 point on a share nine times in ten, but another choice of orbitals often changes a share by 10 to 60% of itself, and typically moves a centre by 0.1 eV, or by 0.3 for an early metal's d and 0.7 for a metal's p."}, "notes": ["Our DFT code projects the states on free atoms' orbitals, made orthogonal by Löwdin's method, and our own script averages over energy, so counts and shares are approximate.", "A shell's centre is the mean energy of the middle 80% of its filled states, over all its element's atoms, and its marks are the means around their 10% and 90% points. Its count includes its share of the bonds, so a formally empty shell has one too.", "Energies are from the Fermi level, and states are counted down to −12 eV, or −17 for Y 4d. A shell may have gaps between its marks, so its centre is a mean and needn't be a level. Weight in a distant band can pull a mark far out, and the centre too.", "Densities of states are of both spins, and are converged to about 5%, except beside narrow peaks and in dips. Those at the Fermi level are averaged over about 0.1 eV, so beside a steep edge they take in its tail.", "The rest of the states lies in shells that aren't named, such as most elements' outer s, or in no orbital, as between the atoms. Most metals' empty p shells aren't projected on, so their neighbours' counts and shares take in part of that weight.", "The d shell of Y is wide enough to take in part of the neighbours' states, so its weight in the filled states and at the Fermi level can be too high."], "structure": {"cell": {"a": 3.553, "c": 10.836}, "sites": [["Y", "1a", 0, 0, 0], ["Y", "2g", 0, 0, 0.3442], ["Cu", "1d", 0.5, 0.5, 0.5], ["Ag", "2h", 0.5, 0.5, 0.1713]], "relaxed_in": "r²SCAN", "starting_structure": "a calculated one from the Alexandria database"}, "values": {"filled_shells": {"Y 4d": {"electrons_per_atom": 2.2, "centre_eV": -1.87, "lower_mark_eV": -4.9, "upper_mark_eV": -0.3}, "Cu 3d": {"electrons_per_atom": 9.7, "centre_eV": -3.05, "lower_mark_eV": -3.4, "upper_mark_eV": -2.6}, "Ag 4d": {"electrons_per_atom": 9.7, "centre_eV": -5.28, "lower_mark_eV": -5.6, "upper_mark_eV": -4.8}}, "states_at_the_fermi_level_per_eV_per_atom": 0.55, "mean_states_per_eV_per_atom_in_ranges_from_the_fermi_level": {"−1.5 to 0 eV": 0.59, "−0.3 to 0 eV": 0.6, "0 to 0.3 eV": 0.59, "0 to 1.5 eV": 0.78}, "shares_at_the_fermi_level_percent": {"Y 4d": 68, "Ag 4d": 3, "Cu 3d": 3, "the rest": 26}, "states_at_the_fermi_level_per_eV_per_atom_of_its_element": {"Y 4d": 0.75, "Cu 3d": 0.099, "Ag 4d": 0.052}}, "ground_state": {"method": "r²SCAN", "program": "our DFT code", "energy_above_hull_meV_per_atom": 10, "magnetic_order": "none"}, "notes_on_the_results": {"notes": ["Within 1.5 eV of the Fermi level the density of states, per eV and atom and averaged over about 0.1 eV, is highest (1.83) at +0.65 eV. It stays above half of that from +0.43 to +0.88 eV. Within 1.5 eV of the Fermi level it is lowest (0.12) at +1.15 eV."]}, "run_times": {"this_property": ["Our DFT code, r²SCAN single point with density of states (6 atoms, 400 k-points, 2,166-point k-mesh for the density of states): 36 s on 4 vCPUs (AMD EPYC)."]}}